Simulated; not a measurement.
{"formula": "LaInGeS4", "space_group": "P2_1", "property": "large polarons", "method": {"name": "r²SCAN+rVV10, by Fröhlich's model and Feynman's solution of it, from the band masses, the Born charges and the vibrations at Γ, with the response to a field in r²SCAN", "program": "dft", "known_error": "In our tests on six simple semiconductors and halides, the electrons' coupling lay within 20% of the value that follows from measurements in five (listed by Devreese, arXiv:cond-mat/0004497) and was half of it in CuCl (whose measured phonon we took from memory), and holes, edges of d or f bands and compounds of Pb, Bi or Po weren't tested."}, "notes": ["Spin–orbit coupling is left out. Where an edge is made of the levels of In, other than s levels, it can change that carrier's mass severalfold, and the other values change with the mass.", "Masses are in electron masses, at the polar phonons' energy from each band edge, and α is the Fröhlich coupling. The model leaves out short-range forces, which can trap a carrier whatever its α.", "Here k is in the reciprocal vectors of the cell that is given.", "The remaining notes are on the crystal's structure and ground state.", "The gap in r²SCAN+rVV10 is typically 20 to 30% too narrow, by our tests."], "caution": "The crystal's structure or ground state is in some doubt; see the notes after the results.", "structure": {"cell": {"a": 6.658, "b": 6.712, "c": 8.517, "beta": 107.42}, "sites": [["La", "2a", 0.2355, 0, 0.0554], ["In", "2a", 0.2801, 0.0933, 0.5676], ["Ge", "2a", 0.2111, 0.5316, 0.8064], ["S", "2a", 0.0244, 0.2744, 0.2364], ["S", "2a", 0.0147, 0.2599, 0.7778], ["S", "2a", 0.4046, 0.5675, 0.0688], ["S", "2a", 0.4103, 0.5181, 0.6423]], "relaxed_in": "r²SCAN+rVV10", "starting_structure": "a calculated one from the Open Quantum Materials Database"}, "values": {"electron_frohlich_coupling": null, "electron_polaron_binding_meV": null, "electron_polaron_mass_m_e": null, "hole_frohlich_coupling": 2.16, "hole_polaron_binding_meV": 52, "hole_polaron_mass_m_e": 1.2, "mean_longitudinal_polar_phonon_meV": 23}, "ground_state": {"method": "r²SCAN+rVV10", "program": "dft", "energy_above_hull_meV_per_atom": 126, "magnetic_order": "none"}, "notes_on_the_results": {"notes": ["ε∞ is 6.47 and ε₀ is 16.9, and 1/ε∞ − 1/ε₀, as a mean over directions, is 0.0955. The longitudinal polar modes that screen most lie between 11 and 49 meV. One mean stands for them only roughly.", "Electrons, at the zone-boundary point k = (0.5, 0, −0.5): the conductivity mass is 0.80, and α uses ⟨√m⟩² = 0.84. Summed over the polar modes, α is 2.19, and with a mean phonon of 23 meV the length √(ħ/2mω) is 13.9 Å. The polaron is bound by 53.0 meV, and its mass is 1.3. None of these numbers for the electrons counts as a value, since in r²SCAN+rVV10 another valley at a point near k = (0.12, 0, −0.21), or a flat stretch of the band, lies within 0.05 eV of their edge, and the model leaves that out.", "Holes, at a point near k = (0, 0.3, 0.5): the conductivity mass is 0.74, and α uses ⟨√m⟩² = 0.80. Summed over the polar modes, α is 2.16, and with a mean phonon of 24 meV the length √(ħ/2mω) is 14.2 Å. The polaron is bound by 52.3 meV, and its mass is 1.2. With the band's anisotropy, the coupling is taken to add to the polaron's mass as α = 2.39 would in a round band. By direction and band, the masses run from about 0.42 to 1.5 or more, so one mass stands for them only roughly.", "The remaining notes are on the crystal's structure and ground state.", "The crystal's relaxation moved far from the starting structure."]}, "run_times": {"this_property": ["r²SCAN+rVV10 finite-difference Γ-point phonons with their ground state (14 atoms, 48 k-points): 5.3 min on 16 vCPUs (Intel Xeon).", "r²SCAN DFPT permittivity and Born charges with their ground state (14 atoms, 48 k-points, further k-points of its own for the field's response): 34 s on 16 vCPUs (AMD EPYC).", "r²SCAN+rVV10 single point with band energies, 2 runs (14 atoms, 24 k-points): 16 s (bands at 196 k-points) and 20 s (bands at 105 k-points) on 16 vCPUs (AMD EPYC).", "r²SCAN+rVV10 single point with band energies, 2 runs (14 atoms, 24 k-points, bands at 20 k-points): 30 s each on 4 vCPUs (Intel Xeon).", "Together these used 1.8 vCPU-hours."]}}